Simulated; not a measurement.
{"formula": "Li2BaMg2Ge2", "space_group": "R-3m", "property": "Seebeck coefficient against doping and temperature", "of": {"carriers": "holes"}, "method": {"name": "Boltzmann equation at a constant relaxation time, on HSE06's bands with spin–orbit coupling, as our own script fitted them to its levels and r²SCAN's", "program": "The DFT code and BoltzTraP2 26.3.1", "known_error": "In our tests on five undoped semimetals at 300 K, it had the wrong sign in two, and missed the measured coefficients by 8 to 79 μV/K, while it gave another, Fe₂VAl, a false gap of about 1 eV. In later tests with the DFT code on ScAs and WSi₂, whose bands overlap by over 1 eV, it had the right signs, and missed their small coefficients by up to 7 μV/K. Our only test on a doped crystal whose bands overlap by over 0.1 eV in r²SCAN was Cu₃SbSe₄, which is really a semiconductor, and there it missed measured coefficients by up to 370 μV/K. Our checks add no k-points between the lines that a note describes, so a value can occasionally be off by several times what they show, above all where many bands cross near an edge, as in a supercell."}, "notes": ["Each mass is that of one parabolic band with as many holes and the same conductivity or Seebeck coefficient. Those are of the holes alone, and count the undoped crystal's own among them.", "The values without an axis are for grains of all orientations side by side.", "While one sign of carrier conducts, the coefficient depends on how the relaxation time changes with energy, and not on its length. The second set of values has scattering in proportion to the density of states, which in doped crystals missed measurements by more, nearly always falling short, and sometimes had the wrong sign. Among undoped semimetals it had the measured sign in CoSi, NbP, NbAs, TaAs and ScAs, but on r²SCAN's bands not in Fe₂VAl.", "Doping only moves the Fermi level in the static crystal's bands, which is crude at 10²¹ per cm³. Phonon drag and polarons are left out, and whether the crystal can be so doped or so heated isn't calculated."], "caution": "Some of these results are doubtful; see the notes after them.", "values": {"net_doping_per_cm3": [1e+18, 1e+19, 1e+20, 1e+21], "seebeck_coefficient_microvolt_per_K": {"300 K": [-54, -39, 75, 21], "600 K": [-48, -39, 55, 48], "900 K": [-45, -39, 22, 75]}, "seebeck_coefficient_with_scattering_by_density_of_states_microvolt_per_K": {"300 K": [-12, -1, 43, -5], "600 K": [-14, -8, 35, 2], "900 K": [-14, -11, 15, 12]}, "seebeck_coefficient_by_axis_microvolt_per_K": {"a": {"300 K": [-12, 4, 81, 23], "600 K": [1, 11, 86, 50], "900 K": [5, 11, 65, 78]}, "c": {"300 K": [-134, -129, 42, 5], "600 K": [-144, -140, -57, 30], "900 K": [-146, -143, -106, 54]}}, "conductivity_over_relaxation_time_1e18_per_ohm_m_s": {"300 K": [4.5, 4.3, 6.4, 45], "600 K": [8.4, 8.3, 9.0, 44], "900 K": [13, 13, 13, 43]}, "conductivity_over_relaxation_time_by_axis_1e18_per_ohm_m_s": {"a": {"300 K": [4.4, 4.4, 8.0, 59], "600 K": [8.4, 8.4, 11, 58], "900 K": [13, 13, 15, 56]}, "c": {"300 K": [4.7, 4.1, 3.1, 17], "600 K": [8.6, 8.2, 5.8, 16], "900 K": [13, 13, 10, 16]}}, "undoped_seebeck_coefficient_microvolt_per_K": {"300 K": -56, "600 K": -49, "900 K": -45}, "undoped_seebeck_coefficient_with_scattering_by_density_of_states_microvolt_per_K": {"300 K": -13, "600 K": -14, "900 K": -15}, "undoped_seebeck_coefficient_by_axis_microvolt_per_K": {"a": {"300 K": -13, "600 K": -1, "900 K": 4}, "c": {"300 K": -135, "600 K": -144, "900 K": -146}}, "undoped_conductivity_over_relaxation_time_1e18_per_ohm_m_s": {"300 K": 4.5, "600 K": 8.5, "900 K": 13}, "undoped_conductivity_over_relaxation_time_by_axis_1e18_per_ohm_m_s": {"a": {"300 K": 4.4, "600 K": 8.4, "900 K": 13}, "c": {"300 K": 4.7, "600 K": 8.6, "900 K": 13}}, "undoped_carriers_of_each_sign_per_cm3": {"300 K": 2.9e+19, "600 K": 5.9e+19, "900 K": 1e+20}, "fermi_level_below_the_valence_band_top_eV": {"300 K": [0.07, 0.08, 0.15, 0.47], "600 K": [0.08, 0.08, 0.14, 0.46], "900 K": [0.08, 0.09, 0.13, 0.44]}, "conductivity_mass_in_electron_masses": {"300 K": [0.44, 0.44, 0.46, 0.63], "600 K": [0.46, 0.47, 0.48, 0.64], "900 K": [0.5, 0.5, 0.51, 0.66]}, "seebeck_mass_in_electron_masses": {"300 K": [0.55, 0.56, 0.7, 0.69], "600 K": [0.67, 0.68, 0.71, 0.81], "900 K": [0.72, 0.73, 0.74, 0.88]}, "highest_power_factor_over_relaxation_time_1e10_W_per_m_K2_s": {"300 K": 4.8, "600 K": 13, "900 K": 24}, "doping_at_that_power_factor_per_cm3": {"300 K": 2e+20, "600 K": 4e+20, "900 K": 1e+21}, "seebeck_coefficient_at_that_power_factor_microvolt_per_K": {"300 K": 66, "600 K": 79, "900 K": 75}, "overlap_of_these_bands_eV": 0.09}, "structure": {"cell": {"a": 4.592, "c": 26.227}, "sites": [["Li", "6c", 0, 0, 0.4303], ["Ba", "3a", 0, 0, 0], ["Mg", "6c", 0, 0, 0.1359], ["Ge", "6c", 0, 0, 0.2422]], "relaxed_in": "r²SCAN", "starting_structure": "a measured one from the Crystallography Open Database"}, "ground_state": {"method": "r²SCAN", "program": "dft", "energy_above_hull_meV_per_atom": 0, "magnetic_order": "none"}, "notes_on_the_results": {"notes": ["The bands are r²SCAN's, corrected by a fit to HSE06's own levels at 44 k-points. Near the edges the fit misses a point that is left out of it by about 3 meV, on average.", "The bands have an overlap of 0.09 eV, against an overlap of 0.15 eV in r²SCAN with spin–orbit coupling. A narrow gap or an overlap can change much with the method, and these results with it.", "Within 0.3 eV of their top, the valence bands have maxima at Γ (one valley) and at Γ (one valley, 0.12 eV lower).", "The sums count the calculated bands' states within 1.2 eV of the band edges, with BoltzTraP2's limit on the Fermi function's argument (fd._FD_XMAX) set to 60. For the second set, our script finds the mean squared velocity at each energy in bins of 0.005 meV, on up to eight randomly shifted k-meshes.", "BoltzTraP2 interpolated the bands from 762 k-points that symmetry leaves distinct, and misses further points near the edges by about 1 meV. The crystal's lattice planes lie up to 8.7 Å apart, so each k-point near a band edge was put on a line of 16 across the zone, at right angles to those planes. As a check, the sums were repeated with lines of half as many, and with a Fourier series that is smoother from one line to the next, and on a coarser mesh of the interpolated bands, each time with other random shifts. That changes the given tables of Seebeck coefficients and conductivities by 2% or less, with a coefficient's size taken as at least 86 μV/K and at most 500.", "If the real crystal has a gap, even HSE06 may leave it too narrow or closed, since the structure was relaxed without one, which can move the bonds that set it.", "The undoped crystal's own electrons and holes change the coefficient by 10 μV/K or more up to 10²⁰ per cm³ at 300 K, up to 10²⁰ at 600 K and up to 10²⁰ at 900 K, and the second set's often at heavier doping and lower temperature too. Those values, of which some even have their sign reversed, hang on the overlap, and on giving electrons and holes the same relaxation time.", "The undoped values hang on the overlap, and the coefficient above all on the assumption that electrons and holes have the same relaxation time.", "The highest power factor is sought among the dopings of 10¹⁷ to 10²¹ per cm³ that give the coefficient the carriers' own sign, and leave the Fermi level within 0.5 eV of the overlap. At 900 K it is still rising at one of those limits. At 300, 600 and 900 K its coefficient is under 100 μV/K in size, so the carriers' own conduction of heat would leave a poor thermoelectric.", "The remaining notes are on the crystal's structure and ground state.", "The ground state's bands, in r²SCAN, touch or overlap only slightly, and that functional can close a real gap."]}, "run_times": {"this_property": ["r²SCAN+SOC single point with band energies, 5 runs (7 atoms, 392 k-points): from 9 s (bands at 8 k-points) to 21 s (bands at 132 k-points) on 16 vCPUs (AMD EPYC), summing to 81 s.", "Gaussian-process model of a hybrid's correction to the bands, 3 runs: 1 s each on 4 vCPUs (AMD EPYC), summing to 3 s.", "HSE06+SOC single point with band energies, 2 runs (7 atoms, 49 k-points, light settings): 80 s (bands at 16 k-points) and 81 s (bands at 20 k-points) on 16 vCPUs (AMD EPYC).", "r²SCAN+SOC single point with band energies, 3 runs (7 atoms, 392 k-points, bands at 175 k-points): 45 to 49 s each on 16 vCPUs (Intel Xeon), summing to 2.4 min.", "BoltzTraP2, band interpolation and Boltzmann transport, 4 runs (7 atoms, 7 bands): from 13 s (662 irreducible k-points) to 31 s (762 irreducible k-points) on 4 vCPUs (Intel Xeon), summing to 70 s.", "BoltzTraP2, band interpolation and search for valleys (7 atoms, 7 bands, 243 irreducible k-points): 3 s on 4 vCPUs (Intel Xeon).", "Together these used 1.8 vCPU-hours."]}}